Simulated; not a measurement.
{"formula": "MoMnFe", "space_group": "R-3m", "property": "a calculation that gave no result", "of": {"calculation": "magnetocrystalline anisotropy", "settings": {"functional": "r2SCAN", "self-consistent": false}}, "method": {"name": "magnetocrystalline anisotropy, for the crystal as relaxed in r²SCAN", "program": "dft"}, "notes": ["The remaining notes are on the crystal's structure and ground state.", "r²SCAN puts the magnetic metals Cr, Fe and Co too low in energy beside many of their compounds, so one that has been made can seem unstable, most of all where that element is among its competing phases.", "r²SCAN can give a metal moments that are too large, or that the real one lacks, and can choose the wrong order.", "r²SCAN's large moments on Mn made several metals' volumes over 5% too large in our tests."], "caution": "The crystal's structure or ground state is in some doubt; see the notes after the results.", "structure": {"cell": {"a": 4.743, "c": 35.681}, "sites": [["Mo", "6c", 0, 0, 0.2362], ["Mo", "6c", 0, 0, 0.3185], ["Mo", "6c", 0, 0, 0.4588], ["Mn", "3a", 0, 0, 0], ["Mn", "6c", 0, 0, 0.1101], ["Mn", "9d", 0.5, 0, 0.5], ["Fe", "18h", 0.1604, 0.8396, 0.6112]], "relaxed_in": "r²SCAN", "starting_structure": "a calculated one from the Open Quantum Materials Database"}, "ground_state": {"method": "r²SCAN", "program": "dft", "energy_above_hull_meV_per_atom": 149, "magnetic_order": "ferrimagnetic"}, "notes_on_the_results": {"notes": ["The anisotropy is not settled, since the spins' response to spin–orbit coupling comes out unstable. An unstable response may be the method's fault, or the calculated collinear order may be no minimum.", "The remaining notes are on the crystal's structure and ground state.", "In its magnetic order, a distortion strains the crystal by up to 1.0% and shifts atoms by up to 0.08 Å, which is averaged out in the structure that is given."]}, "run_times": {"this_calculation": ["r²SCAN single point with force-theorem magnetic anisotropy, stopped by an error, 3 runs (18 atoms, 192 k-points, spin-polarised): 89 s to 8.2 min each on 16 vCPUs (AMD EPYC), summing to 11 min."]}}